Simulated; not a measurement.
{"formula": "CuNb4C2S4", "space_group": "P3m1", "property": "electric field gradients and quadrupole couplings", "method": {"name": "r²SCAN+rVV10", "program": "dft", "known_error": "In our tests on 74 crystals, 83 quadrupole couplings of various elements lay typically 10% from the measured ones, and within 25% four times in five, though small ones can be far off."}, "notes": ["The gradients are for atoms at rest. Vzz is the tensor's principal value of largest size. A coupling is the size of eQVzz/h, for the isotope's tabulated quadrupole moment Q (Stone, IAEA, INDC(NDS)-0833, 2021). A site's number counts its element's sites in the structure's order."], "structure": {"cell": {"a": 3.312, "c": 17.659}, "sites": [["Cu", "1a", 0, 0, 0], ["Nb", "1a", 0, 0, 0.1705], ["Nb", "1a", 0, 0, 0.6527], ["Nb", "1b", "1/3", "2/3", 0.3008], ["Nb", "1b", "1/3", "2/3", 0.7846], ["C", "1c", "2/3", "1/3", 0.234], ["C", "1c", "2/3", "1/3", 0.7194], ["S", "1a", 0, 0, 0.3912], ["S", "1a", 0, 0, 0.8773], ["S", "1b", "1/3", "2/3", 0.0718], ["S", "1b", "1/3", "2/3", 0.562]], "relaxed_in": "r²SCAN+rVV10", "starting_structure": "a calculated one from the Materials Project"}, "values": {"sites": {"Cu": {"Vzz_1e21_V_per_m2": -3.37, "asymmetry": 0.0, "Vzz_axis": "along c (towards a neighbouring S)", "isotope": "63Cu", "quadrupole_coupling_size_MHz": 17.9, "highest_NQR_line_MHz": 8.96}, "Nb1": {"Vzz_1e21_V_per_m2": 1.11, "asymmetry": 0.0, "isotope": "93Nb", "quadrupole_coupling_size_MHz": 8.6, "highest_NQR_line_MHz": 1.43}, "Nb2": {"Vzz_1e21_V_per_m2": -2.67, "asymmetry": 0.0, "isotope": "93Nb", "quadrupole_coupling_size_MHz": 20.6, "highest_NQR_line_MHz": 3.44}, "Nb3": {"Vzz_1e21_V_per_m2": -2.64, "asymmetry": 0.0, "isotope": "93Nb", "quadrupole_coupling_size_MHz": 20.4, "highest_NQR_line_MHz": 3.4}, "Nb4": {"Vzz_1e21_V_per_m2": -2.3, "asymmetry": 0.0, "isotope": "93Nb", "quadrupole_coupling_size_MHz": 17.8, "highest_NQR_line_MHz": 2.97}, "C1": {"Vzz_1e21_V_per_m2": 0.28, "asymmetry": 0.0}, "C2": {"Vzz_1e21_V_per_m2": 0.37, "asymmetry": 0.0}, "S1": {"Vzz_1e21_V_per_m2": -2.13, "asymmetry": 0.0, "isotope": "33S", "quadrupole_coupling_size_MHz": 3.58, "highest_NQR_line_MHz": 1.79}, "S2": {"Vzz_1e21_V_per_m2": 2.75, "asymmetry": 0.0, "isotope": "33S", "quadrupole_coupling_size_MHz": 4.62, "highest_NQR_line_MHz": 2.31}, "S3": {"Vzz_1e21_V_per_m2": 2.48, "asymmetry": 0.0, "isotope": "33S", "quadrupole_coupling_size_MHz": 4.17, "highest_NQR_line_MHz": 2.08}, "S4": {"Vzz_1e21_V_per_m2": -2.41, "asymmetry": 0.0, "isotope": "33S", "quadrupole_coupling_size_MHz": 4.05, "highest_NQR_line_MHz": 2.02}}}, "ground_state": {"method": "r²SCAN+rVV10", "program": "dft", "energy_above_hull_meV_per_atom": 35, "magnetic_order": "none"}, "notes_on_the_results": {"notes": ["By Löwdin's projections, Cu's d orbitals hold 9.74 electrons, and dxy + dx²−y² − (dxz + dyz)/2 − dz² is +0.06, with z along the axis of Vzz. These counts move charge from anions to cations, so they compare only between sites with like neighbours, and to about 0.03 electron. A positive imbalance makes Vzz more positive, but uneven p orbitals, which aren't counted, often outweigh it.", "At Nb1, Nb2, Nb3, Nb4, C1, C2, S1, S2, S3 and S4, a coarser mesh of k-points may change the gradient by up to a quarter, or by 0.04 × 10²¹ V/m² where it is small."]}, "run_times": {"this_property": ["r²SCAN+rVV10 single point with electric field gradients, 2 runs (11 atoms): 11 s (576 k-points) and 17 s (1,444 k-points) on 16 vCPUs (AMD EPYC).", "r²SCAN+rVV10 single point (11 atoms, 576 k-points): 16 s on 16 vCPUs (AMD EPYC).", "Together these used 12 vCPU-minutes."]}}